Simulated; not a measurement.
{"title": "A matched pair for the selective deposition of Ru: Ru(EtCp)₂, with tBuCOOH as the inhibitor, on Ru(0001) and on SiOCH", "precursor": "Ru(EtCp)₂ [bis(ethylcyclopentadienyl)ruthenium]", "inhibitor": "tBuCOOH [pivalic acid]", "co-reactant": "H₂ [hydrogen]", "series": ["Selective deposition: Ru(EtCp)₂ [bis(ethylcyclopentadienyl)ruthenium], after each inhibitor, on two surfaces. The first is bare Ru(0001), and the second is methylated amorphous SiO₂ (a model of SiOCH), with 2.8 Si–CH₃ and 1.4 OH per nm²"], "method": "Plane-wave PAW DFT, on periodic slabs. Learned potentials quenched any glass and proposed the poses and paths, and r²SCAN+rVV10 refined the lowest, so it gives the structures, bond lengths and charges. The other functionals' energies are single points on those structures, with hybrids only where the slab has a gap. A lower pose or path may exist, and only a few sorts of first reaction were searched. On a layer those were up to three sorts at what is left of the surface, and one attack on the inhibitor.", "known_errors": "Such calculations failed our test of whether they predict a measured selectivity. A kinetic rule, which we fixed beforehand, turned their energies into a call of growth on one surface, on the other, or with no selectivity. It was right for 22 of 50 published cases (44%), where always saying “no selectivity” is right for 25. Of the 25 selective cases it got 6 and had 3 backwards, and it called 9 of the other 25 selective. Where all the functionals agreed it was right for 19 of 38. On 24 further cases it got 11, as does that same guess. This tests the slabs, the energies and that rule together, and says nothing of any one energy's accuracy. The simpler comparisons of rates that are given here weren't tested themselves, and neither they nor the methods' agreement should be read as a forecast of whether or where a film grows. Each surface is one small, ideal patch, which is taken to stay as it is. A rate is that of the most reactive site that was found, however scarce, so a face with few such sites can seem as reactive as one with many. Steps, grain boundaries, dirt, later reactions, the precursor's decomposition in the gas and the growth of nuclei are left out, so a ratio of first steps' rates isn't a film's selectivity. This method's transition states missed our check against measurements: r²SCAN+rVV10 put 18 of 19, mostly of small molecules on silicon and metals, lower against the gas than experiments do, and was off by 0.38 eV on average (76% of their mean size, or 3.7 decades in a rate at 250 °C), and rev-vdW-DF2 by 0.30 eV (59%). A second check judged r²SCAN+rVV10's mean errors by pass marks that we fixed beforehand. Its measurements are mostly of small molecules, and its desorptions mostly of weakly bound ones, near 200 K. The 55 free-energy barriers to desorption from metals were 22% off, mostly too high, which passes, but is no better than guessing one value for all (rev-vdW-DF2 was 30% off, mostly too low, and misses). Without Au and Ag r²SCAN+rVV10's error is 32%, which would miss. The 31 on bare oxides and graphite were 18% off, which passes (rev-vdW-DF2 was 29% off, and misses). The 20 prefactors of desorption were 1.5 decades off, mostly too high, which only just passes, but is no better than guessing one value for all. The 16 free-energy barriers to a first reaction on metals were 26% off, mostly too low, which misses (rev-vdW-DF2 was 26% off, mostly too low, and misses). The 14 free-energy barriers to a layer's decomposition on metals were 51% off, mostly too high, which misses, and is no better than guessing one value for all (rev-vdW-DF2 was 50% off, and misses). The worst was four times too high, in a perfect layer that left its fragments no free site, and 3 more layers gave no value. The 10 chances that a precursor reacts at a collision were 4.2 decades off, too high in 8, which misses, and is no better than guessing one value for all (rev-vdW-DF2 was 4.0 decades off, too high in 8, and misses). About half of those references are our estimates from the dose that saturates a face, whereas the calculation is for its best site. The 12 chances that H₂ or CH₄ reacts at a collision with a metal were 1.6 decades off, too high in 12, which passes (rev-vdW-DF2 was 1.0 decades off, too high in 10, and passes). The 43 full layers' densities were 27% off, which misses. On metals the outcome was right for 42 of 43 molecules that react on heating, and 18 of 27 that leave whole, which misses. Another 5 of its slowest cases hadn't ended. No rate was checked for a precursor of Mo, Ru or Hf, on a native oxide, or for any precursor on a layer. The SiOCH slab may not be in its lowest form. ", "definitions": "Energies are electronic ones, in eV, with no zero-point term. A binding energy, a top and a reaction energy count from the surface and the molecule apart, and are negative where they lie lower. A reaction's top is its highest saddle, or what stands in for one, and its products may lie higher still. Its barrier is that top above the whole molecule's bound state, as it's given. No barrier was searched between that state and the gas or a path's start, so the desorption barrier is taken as the binding's size. A reaction's values are those of the site where its path was followed, and its product may lie lower at another. A table of the fastest reaction's rates takes each method's own fastest at each temperature. But on a layer each reaction's way in from the gas was followed too, and gives the top where it's the harder step. A layer's loss counts from the intact layer, with any co-reactant apart. It's that of one of the better-held molecules, so a weaker one may go sooner, and the last ones later. A method that has no value for it is given r²SCAN+rVV10's in the fates. Those and the uptakes are a freshly dosed layer's, before any co-reactant. A star marks what is bound to the surface, and ·H a molecule or ligand that has taken up a hydrogen.", "rates": {"about": "Rates are by transition-state theory, from each named method's energies on r²SCAN+rVV10's structures, with a value for each temperature. The spread is the range of the methods' logarithms. rev-vdW-DF2 and optB88-vdW are close kin, so their agreement shows little. Gases are ideal, with their translation, rigid rotation, symmetry number and spin. Calculated vibrations are r²SCAN+rVV10's harmonic ones, of the whole molecule and of the surface's light atoms that it engages. A small imaginary one counts as real, and any under 50 cm⁻¹ is raised to that. Estimated vibrations come from a rule of ours, which turns a gas's rigid motions into soft vibrations and is fitted to calculated ones, so their prefactors are only typical ones. On 919 calculated states, most of them outside that fit, it misses the free energy's thermal part by 12% on average (about 13-fold in a rate at 280 °C), and by far more with bulky ligands, so it's shifted to match a like calculated state where there is one. For a bulky precursor that is bonded or reacting on an insulator's layer, that shift instead comes from fits of ours to how tightly its structure is held, made on about 4,000 calculated states. With each face left out in turn, they miss those states' thermal part by 5% on average (about threefold in a rate at 250 °C). They're less sure in the most crowded states, and at a top that is no saddle. On a conductor's layer the same fits are used, and are less sure, since they were made on insulators. They're corrected there by half of their mean miss on the clean face, for that precursor or else for others. Every site is taken to cover 0.2 nm², to match the calculated one, to ignore its neighbours and to trap each molecule that strikes it while it's empty. Desorption follows from that by detailed balance. “At once” marks a constant over kT/h, about 10¹³ s⁻¹, where this theory fails and no spread is given. A reaction's rate is how fast an unreacted site is converted for good, if that were its only reaction. A product can fall back until its by-product leaves, or until a further step uses it up, which is assumed to take a second. Only the time that a site spends unreacted is counted, so a rate can exceed that step's. A layer's group that leaves as a molecule counts as lost only once it's in the gas. An H atom that splits off an arriving molecule on a metal is assumed not to return. The rate includes the wait for a molecule, so it can't exceed the collisions, and methods that all reach that limit may still differ on the barrier. Tunnelling, other conformers and a weakly bound molecule's free gliding are left out, so the spread isn't the whole error. These are single steps on an ideal face, and not rates of growth.", "celsius": [150, 250, 350], "pressures_Pa": {"precursor": 10, "inhibitor": 100, "co-reactant": 100}}, "surfaces": {"Ru(0001)": {"is": "bare Ru(0001)", "work_function_eV": {"r²SCAN+rVV10": 5.15}}, "SiOCH": {"is": "methylated amorphous SiO₂ (a model of SiOCH), with 2.8 Si–CH₃ and 1.4 OH per nm²", "note": "This is one patch of 1.5 nm² of one glass, whose sites differ from each other and from other patches'. It has strained small rings, and hollows about 5 Å deep. Its methyls are all on top, where a real low-k film also has them inside, and often pores.", "slab's_band_edges_from_the_vacuum_eV": {"r²SCAN+rVV10": {"highest_filled": -7.73, "lowest_empty": -1.43}, "HSE06-D3(BJ)": {"highest_filled": -8.57, "lowest_empty": -1.24}}}}, "precursor_on_the_clean_surfaces": {"Ru(0001)": {"cell": "1.01 nm², 64 atoms before the gas, 3×3 k-points and 510 eV", "doubts": ["Some of these results are doubtful; see the notes after them."], "whole_molecule": {"held_by": "3 bonds between its Ru and the face's Ru and 5 bonds between its C and the face's Ru", "shortest_distances_Å": {"its Ru to the face's Ru": 2.56, "its C to the face's Ru": 2.14}, "its_most_stretched_bond": "Ru–C, by 114%", "bader_charge_of_the_bound_molecule_e": -0.38, "binding_energy_eV": {"r²SCAN+rVV10": -3.15, "rev-vdW-DF2": -2.7, "optB88-vdW": -2.62, "spread": "0.53 eV (17%)"}, "vibrations": "calculated", "desorption": {"log10_prefactor_per_second_at_250_C": 18.1, "log10_rate_constant_per_second": {"r²SCAN+rVV10": [-20.3, -13.0, -8.0], "rev-vdW-DF2": [-15.0, -8.6, -4.3], "optB88-vdW": [-14.0, -7.9, -3.7], "spread": [6.3, 5.1, 4.3]}}}, "fastest_reaction_by_r²SCAN+rVV10_at_250_C": {"equation": "Ru(EtCp)₂ → C₁₄H₁₇Ru* + H*, by C–H scission", "doubts": ["Its top is the highest structure on the lowest way through all that DFT's search calculated, and may be no true saddle.", "Some of these results are doubtful; see the notes after them."], "sort": "scission of one of its C–H bonds", "lengths_at_its_top_Å": {"C–H, parting": 1.44}, "bader_charge_of_the_gas's_atoms_at_its_end_e": -0.59, "barrier_eV": {"r²SCAN+rVV10": 0.21, "rev-vdW-DF2": 0.18, "optB88-vdW": 0.22, "spread": "0.04 eV (19%)"}, "reaction_energy_eV": {"r²SCAN+rVV10": -3.94, "rev-vdW-DF2": -3.44, "optB88-vdW": -3.31, "spread": "0.63 eV (16%)"}, "vibrations": "calculated", "log10_prefactor_per_second_at_250_C": 13.0, "notes_on_the_results": {"doubts": ["An approximate top stands in for its transition state, so its rate is rough.", "On its path the molecule comes near its periodic image, so the values include that contact."]}}, "log10_rate_of_the_fastest_reaction_per_site_per_second": {"r²SCAN+rVV10": [4.2, 4.1, 4.1], "rev-vdW-DF2": [4.2, 4.1, 4.1], "optB88-vdW": [4.2, 4.1, 4.1], "spread": [0.0, 0.0, 0.0]}, "other_reactions": [{"equation": "Ru(EtCp)₂ → Ru(EtCp)* + EtCp*", "no_result": "DFT followed it, but its top, its product or its rate was unsound, so its values are left out. As calculated it wasn't clearly faster than those that are given, though it might be."}], "notes_on_the_results": {"doubts": ["The bound molecule comes within 2.3 Å of its periodic image, so its energy includes that contact.", "The bound molecule has a bond far longer than in the gas (Ru–C, by 114%), so it's only loosely called whole. Its binding, and the barriers that count from it, are those of a molecule that has already opened or partly come apart."]}}, "SiOCH": {"cell": "1.45 nm², 109 atoms before the gas, 1×1 k-points and 540 eV", "whole_molecule": {"held_by": "no bond or hydrogen bond, going by distances", "shortest_distances_Å": {"its C to the face's H": 2.1}, "bader_charge_of_the_bound_molecule_e": 0.03, "binding_energy_eV": {"r²SCAN+rVV10": -0.84, "rev-vdW-DF2": -0.77, "optB88-vdW": -1.1, "HSE06-D3(BJ)": -0.97, "ωB97M-V": -0.9, "spread": "0.33 eV (39%)"}, "vibrations": "calculated", "desorption": {"log10_prefactor_per_second_at_250_C": 17.3, "log10_rate_constant_per_second": {"r²SCAN+rVV10": [8.6, 10.3, 11.4], "rev-vdW-DF2": [9.3, 10.9, 11.9], "optB88-vdW": [5.5, 7.8, 9.3], "HSE06-D3(BJ)": [7.0, 9.0, 10.3], "ωB97M-V": [7.8, 9.6, 10.8], "spread": [3.8, 3.1, 2.6]}}}, "fastest_reaction_by_r²SCAN+rVV10_at_250_C": {"equation": "O–H* + Ru(EtCp)₂ → O–Ru(EtCp)* + EtCpH", "doubts": ["Some of these results are doubtful; see the notes after them."], "sort": "exchange of its EtCp with the face's O–H", "lengths_at_its_top_Å": {"O–H, parting": 1.24, "H–C, forming": 1.35, "Ru–O, forming": 2.17}, "barrier_eV": {"r²SCAN+rVV10": 2.02, "rev-vdW-DF2": 1.98, "optB88-vdW": 1.91, "HSE06-D3(BJ)": 2.21, "ωB97M-V": 2.35, "spread": "0.44 eV (22%)"}, "reaction_energy_with_the_by_product_in_the_gas_eV": {"r²SCAN+rVV10": 1.98, "rev-vdW-DF2": 1.89, "optB88-vdW": 1.57, "HSE06-D3(BJ)": 1.96, "ωB97M-V": 2.02, "spread": "0.45 eV (23%)"}, "desorption_barrier_of_the_by_product_eV": {"r²SCAN+rVV10": 1.73, "rev-vdW-DF2": 1.62, "optB88-vdW": 1.71, "HSE06-D3(BJ)": 1.57, "ωB97M-V": 1.57, "spread": "0.16 eV (9%)"}, "vibrations": "calculated", "log10_prefactor_per_second_at_250_C": 12.2, "notes_on_the_results": {"doubts": ["A stretch of its way has no located saddle, and a higher one may lie there."]}}, "log10_rate_of_the_fastest_reaction_per_site_per_second": {"r²SCAN+rVV10": [-18.6, -14.5, -11.5], "rev-vdW-DF2": [-17.8, -13.6, -10.9], "optB88-vdW": [-13.9, -10.6, -8.3], "HSE06-D3(BJ)": [-18.7, -14.3, -11.4], "ωB97M-V": [-19.5, -15.1, -12.5], "spread": [5.6, 4.5, 4.2]}}}, "inhibitor_on_the_clean_surfaces": {"Ru(0001)": {"cell": "1.01 nm², 64 atoms before the gas, 3×3 k-points and 540 eV", "whole_molecule": {"held_by": "1 bond between its O and the face's Ru", "shortest_distances_Å": {"its O to the face's Ru": 2.13}, "its_most_stretched_bond": "O–H, by 4%", "bader_charge_of_the_bound_molecule_e": -0.05, "binding_energy_eV": {"r²SCAN+rVV10": -1.27, "rev-vdW-DF2": -1.05, "optB88-vdW": -1.12, "spread": "0.22 eV (17%)"}, "vibrations": "calculated", "desorption": {"log10_prefactor_per_second_at_250_C": 17.4, "log10_rate_constant_per_second": {"r²SCAN+rVV10": [3.0, 5.8, 7.6], "rev-vdW-DF2": [5.6, 7.9, 9.4], "optB88-vdW": [4.8, 7.2, 8.8], "spread": [2.6, 2.1, 1.8]}}}, "fastest_reaction_by_r²SCAN+rVV10_at_250_C": {"equation": "tBuCOOH → O₂CtBu* + H*, by O–H scission", "doubts": ["Some of these results are doubtful; see the notes after them."], "sort": "scission of its O–H bond", "lengths_at_its_top_Å": {"O–H, parting": 1.26}, "bader_charge_of_the_gas's_atoms_at_its_end_e": -0.88, "barrier_eV": {"r²SCAN+rVV10": 0.37, "rev-vdW-DF2": 0.39, "optB88-vdW": 0.42, "spread": "0.05 eV (14%)"}, "top_eV": {"r²SCAN+rVV10": -0.9, "rev-vdW-DF2": -0.66, "optB88-vdW": -0.7, "spread": "0.24 eV (27%)"}, "reaction_energy_eV": {"r²SCAN+rVV10": -2.4, "rev-vdW-DF2": -2.06, "optB88-vdW": -2.11, "spread": "0.34 eV (14%)"}, "vibrations": "calculated", "log10_prefactor_per_second_at_250_C": 12.9, "notes_on_the_results": {"doubts": ["Its reaction energy is that of a lower form of the product, to which no way was calculated."]}}, "log10_rate_of_the_fastest_reaction_per_site_per_second": {"r²SCAN+rVV10": [5.4, 5.4, 5.3], "rev-vdW-DF2": [5.4, 5.4, 5.3], "optB88-vdW": [5.4, 5.4, 5.3], "spread": [0.0, 0.0, 0.0]}, "other_reactions": [{"equation": "tBuCOOH → C₅H₉O₂* + H*, by C–H scission", "r²SCAN+rVV10": {"reaction_energy_eV": -1.12}}]}, "SiOCH": {"cell": "1.45 nm², 109 atoms before the gas, 1×1 k-points and 540 eV", "whole_molecule": {"held_by": "1 hydrogen bond between its O and the face's H and 1 hydrogen bond between its H and the face's O", "shortest_distances_Å": {"its O to the face's H": 1.71, "its H to the face's O": 2.11}, "bader_charge_of_the_bound_molecule_e": 0.02, "binding_energy_eV": {"r²SCAN+rVV10": -0.9, "rev-vdW-DF2": -0.82, "optB88-vdW": -1.05, "HSE06-D3(BJ)": -0.92, "ωB97M-V": -0.92, "spread": "0.23 eV (26%)"}, "vibrations": "calculated", "desorption": {"log10_prefactor_per_second_at_250_C": 17.6, "log10_rate_constant_per_second": {"r²SCAN+rVV10": [8.1, 10.0, 11.2], "rev-vdW-DF2": [9.1, 10.8, 11.9], "optB88-vdW": [6.4, 8.6, 10.0], "HSE06-D3(BJ)": [7.9, 9.8, 11.0], "ωB97M-V": [8.0, 9.8, 11.1], "spread": [2.7, 2.2, 1.9]}}}, "fastest_reaction_by_r²SCAN+rVV10_at_250_C": {"equation": "OH* + tBuCOOH → O₂CtBu* + H₂O", "sort": "condensation of its O–H with the face's O–H group", "lengths_at_its_top_Å": {"O–H, parting": 1.65, "Si–O, parting": 2.28, "H–O, forming": 0.99, "Si–O, forming": 1.67}, "barrier_eV": {"r²SCAN+rVV10": 1.01, "rev-vdW-DF2": 1.02, "optB88-vdW": 1.08, "HSE06-D3(BJ)": 1.07, "ωB97M-V": 1.01, "spread": "0.07 eV (7%)"}, "top_eV": {"r²SCAN+rVV10": 0.11, "rev-vdW-DF2": 0.2, "optB88-vdW": 0.03, "HSE06-D3(BJ)": 0.15, "ωB97M-V": 0.09, "spread": "0.17 eV (155%)"}, "reaction_energy_with_the_by_product_in_the_gas_eV": {"r²SCAN+rVV10": -0.14, "rev-vdW-DF2": -0.08, "optB88-vdW": -0.24, "HSE06-D3(BJ)": -0.17, "ωB97M-V": -0.21, "spread": "0.16 eV (114%)"}, "desorption_barrier_of_the_by_product_eV": {"r²SCAN+rVV10": 0.46, "rev-vdW-DF2": 0.44, "optB88-vdW": 0.51, "HSE06-D3(BJ)": 0.45, "ωB97M-V": 0.44, "spread": "0.07 eV (15%)"}, "vibrations": "calculated", "log10_prefactor_per_second_at_250_C": 12.1}, "log10_rate_of_the_fastest_reaction_per_site_per_second": {"r²SCAN+rVV10": [-2.6, -2.2, -1.9], "rev-vdW-DF2": [-3.7, -3.1, -2.6], "optB88-vdW": [-1.7, -1.5, -1.3], "HSE06-D3(BJ)": [-3.1, -2.6, -2.2], "ωB97M-V": [-2.4, -2.1, -1.8], "spread": [2.0, 1.6, 1.3]}, "other_reactions": [{"equation": "tBuCOOH → O₂CtBu* + H*, by O–H scission, opening one of the face's Si–O bonds", "r²SCAN+rVV10": {"reaction_energy_eV": -0.76}, "notes_on_the_results": {"doubts": ["At 250 °C its product mostly falls back."]}}, {"equation": "tBuCOOH → C₅H₁₀O₂(CH₃)*, with what it took from the face in brackets", "r²SCAN+rVV10": {"top_eV": 2.32, "reaction_energy_eV": -0.87}}]}}, "inhibitor_layers": {"Ru(0001)": {"form": "a layer of C₅H₉O₂ from tBuCOOH, held by O–Ru bonds (tBuCOOH → C₅H₉O₂* + ½ H₂)", "molecules_in_the_cell": 6, "molecules_per_nm2": 3.8, "height_Å": 5.9, "bonds_to_the_face": {"O–Ru": {"for_each_molecule": 2.0, "mean_Å": 2.1}}, "share_of_the_face_hidden_from_above": 0.93, "widest_opening_from_above_Å": 3.1, "widest_opening_with_one_missing_Å": 3.4, "energy_of_adding_the_first_eV": {"r²SCAN+rVV10": -1.71, "rev-vdW-DF2": -1.48, "optB88-vdW": -1.61, "spread": "0.23 eV (13%)"}, "loss_by_heat": {"equation": "C₅H₉O₂* → C₅H₉O* + O*", "doubts": ["An acid's layer on a metal may also decompose by C–H scission, which wasn't searched, and so may go far sooner than this.", "Some of these results are doubtful; see the notes after them."], "top_eV": {"r²SCAN+rVV10": 0.92, "rev-vdW-DF2": 0.88, "optB88-vdW": 0.96, "spread": "0.08 eV (9%)"}, "reaction_energy_eV": {"r²SCAN+rVV10": 0.44, "rev-vdW-DF2": 0.44, "optB88-vdW": 0.48, "spread": "0.04 eV (9%)"}, "vibrations": "calculated and estimated", "log10_rate_of_crossing_its_top_per_molecule_per_second": {"r²SCAN+rVV10": [2.8, 4.8, 6.1], "rev-vdW-DF2": [3.3, 5.2, 6.5], "optB88-vdW": [2.4, 4.4, 5.9], "spread": [0.9, 0.8, 0.6]}, "notes_on_the_results": {"doubts": ["By r²SCAN+rVV10 at 250 °C its product mostly falls back, so its rate of crossing is an upper limit on its decomposing by this path.", "In C₅H₉O₂* → C₅H₉O* + O* nothing was followed to the gas. Its products lie where the path ended, which may be far above their lowest places. So the molecule may decompose nearly as fast as it crosses that top.", "The layer is crowded, in that its weakest molecule gains 0.6 eV less than a lone one in r²SCAN+rVV10. Any one molecule's loss can relieve that, so a fast loss may only thin the layer."]}}, "loss_by_H₂": {"equation": "C₅H₉O₂* + H₂ → tBuCOOH + H*", "doubts": ["Some of these results are doubtful; see the notes after them."], "top_eV": {"r²SCAN+rVV10": 0.11, "rev-vdW-DF2": 0.19, "optB88-vdW": 0.27, "spread": "0.16 eV (145%)"}, "note": "In r²SCAN+rVV10 its top is crossed far faster than this, and the rate is set by the escape of what leaves.", "reaction_energy_with_the_by_product_adsorbed_eV": {"r²SCAN+rVV10": -0.28, "rev-vdW-DF2": -0.24, "optB88-vdW": -0.14, "spread": "0.14 eV (50%)"}, "reaction_energy_with_the_by_product_in_the_gas_eV": {"r²SCAN+rVV10": 0.9, "rev-vdW-DF2": 0.61, "optB88-vdW": 0.96, "spread": "0.35 eV (39%)"}, "vibrations": "calculated", "log10_rate_per_molecule_per_second": {"r²SCAN+rVV10": [-1.2, 0.9, 2.3], "rev-vdW-DF2": [1.7, 2.2, 2.4], "optB88-vdW": [-1.8, 0.4, 1.5], "spread": [3.5, 1.8, 0.9]}, "notes_on_the_results": {"doubts": ["This is of H₂'s binding. The bound molecule has a bond far longer than in the gas (H–H, by 20%), so it's only loosely called whole.", "The layer is crowded, in that its weakest molecule gains 0.6 eV less than a lone one in r²SCAN+rVV10. Any one molecule's loss can relieve that, so a fast loss may only thin the layer."]}}}, "SiOCH": {"form": "a layer of C₅H₉O₂ from tBuCOOH, held by O–Si bonds, in place of some of the face's OH (tBuCOOH + OH* → C₅H₉O₂* + H₂O)", "doubts": ["Some of these results are doubtful; see the notes after them."], "molecules_in_the_cell": 1, "molecules_per_nm2": 0.7, "height_Å": 3.3, "bonds_to_the_face": {"O–Si": {"for_each_molecule": 1.0, "mean_Å": 1.66}}, "share_of_the_face_hidden_from_above": 0.21, "widest_opening_from_above_Å": 10.5, "face's_protons_left_in_the_cell": {"O–H": 1}, "energy_of_adding_the_first_eV": {"r²SCAN+rVV10": -0.14, "rev-vdW-DF2": -0.08, "optB88-vdW": -0.24, "HSE06-D3(BJ)": -0.17, "ωB97M-V": -0.21, "spread": "0.16 eV (114%)"}, "loss_by_H₂": {"equation": "C₅H₉O₂* + H₂ → tBuCOOH + H*", "top_eV": {"r²SCAN+rVV10": 1.66, "rev-vdW-DF2": 1.61, "optB88-vdW": 1.69, "HSE06-D3(BJ)": 1.65, "ωB97M-V": 1.85, "spread": "0.24 eV (14%)"}, "reaction_energy_with_the_by_product_in_the_gas_eV": {"r²SCAN+rVV10": 1.22, "rev-vdW-DF2": 1.07, "optB88-vdW": 1.28, "HSE06-D3(BJ)": 1.12, "ωB97M-V": 1.23, "spread": "0.21 eV (17%)"}, "vibrations": "calculated", "log10_rate_per_molecule_per_second": {"r²SCAN+rVV10": [-17.5, -13.6, -10.9], "rev-vdW-DF2": [-16.9, -13.0, -10.4], "optB88-vdW": [-17.8, -13.8, -11.1], "HSE06-D3(BJ)": [-17.3, -13.4, -10.8], "ωB97M-V": [-19.8, -15.4, -12.4], "spread": [2.9, 2.4, 2.0]}}, "notes_on_the_results": {"doubts": ["By r²SCAN+rVV10 this form wouldn't be taken up in 100 s at 100 Pa and then stay for a second, between 100 and 300 °C, so the layer may not form.", "The layer that we call full hides 21% of the face, not counting the face's own groups, and has an opening 10.5 Å wide. Molecules in another form might fill that."]}}}, "precursor_on_a_full_layer": {"Ru(0001)": {"note": "These take the layer as given, though r²SCAN+rVV10 doesn't show it to stay at 150 or 250 or 350 °C.", "cell": "1.57 nm², with 196 atoms in the slab and its layer, 2×2 k-points and a cutoff of 540 eV", "not_searched": ["The clean face's reaction Ru(EtCp)₂ → Ru(EtCp)* + EtCp* wasn't searched here."], "whole_molecule": {"held_by": "no bond or hydrogen bond, going by distances", "shortest_distances_Å": {"its H to an inhibitor's H": 2.09}, "height_of_its_Ru_above_the_undisturbed_layer's_highest_heavy_atom_Å": 3.1, "bader_charge_of_the_bound_molecule_e": 0.0, "binding_energy_eV": {"r²SCAN+rVV10": -0.67, "rev-vdW-DF2": -0.58, "optB88-vdW": -0.85, "spread": "0.27 eV (40%)"}, "vibrations": "estimated", "desorption": {"log10_prefactor_per_second_at_250_C": 18.2, "log10_rate_constant_per_second": {"r²SCAN+rVV10": [11.5, 12.9, "at once"], "rev-vdW-DF2": [12.6, "at once", "at once"], "optB88-vdW": [9.4, 11.1, 12.2], "spread": [3.2, null, null]}}}, "fastest_reaction_by_r²SCAN+rVV10_at_250_C": {"equation": "Ru(EtCp)₂ → C₁₄H₁₇Ru* + H*, by C–H scission", "doubts": ["Some of these results are doubtful; see the notes after them."], "sort": "scission of one of its C–H bonds", "lengths_at_its_top_Å": {"C–H, parting": 1.64}, "barrier_eV": {"r²SCAN+rVV10": 1.1, "rev-vdW-DF2": 1.36, "optB88-vdW": 1.41, "spread": "0.31 eV (28%)"}, "reaction_energy_eV": {"r²SCAN+rVV10": -0.14, "rev-vdW-DF2": 0.3, "optB88-vdW": 0.11, "spread": "0.44 eV (314%)"}, "vibrations": "estimated", "log10_prefactor_per_second_at_250_C": 11.8, "notes_on_the_results": {"doubts": ["By r²SCAN+rVV10 at 250 °C its H could return within a second, so its rate holds only if that H is carried off.", "Its saddle wasn't followed down to the reactants and the products.", "The search moved inhibitors by up to 2.2 Å across the face, and the energies include that. No barrier to those moves was calculated, so the layer may block more than this shows."]}}, "log10_rate_of_the_fastest_reaction_per_site_per_second": {"r²SCAN+rVV10": [-6.2, -5.5, -5.0], "rev-vdW-DF2": [-10.4, -8.9, -7.9], "optB88-vdW": [-7.7, -6.7, -6.0], "spread": [4.2, 3.4, 2.9]}}, "SiOCH": {"note": "These take the layer as given, though r²SCAN+rVV10 doesn't show it to stay at 150 or 250 °C.", "cell": "1.45 nm², with 123 atoms in the slab and its layer, 1×1 k-points and a cutoff of 540 eV", "whole_molecule": {"held_by": "no bond or hydrogen bond, going by distances", "shortest_distances_Å": {"its H to the face's O": 2.49}, "height_of_its_Ru_above_the_undisturbed_layer's_highest_heavy_atom_Å": 0.3, "bader_charge_of_the_bound_molecule_e": 0.01, "binding_energy_eV": {"r²SCAN+rVV10": -0.74, "rev-vdW-DF2": -0.69, "optB88-vdW": -0.99, "HSE06-D3(BJ)": -0.84, "ωB97M-V": -0.85, "spread": "0.30 eV (41%)"}, "vibrations": "estimated", "desorption": {"log10_prefactor_per_second_at_250_C": 18.2, "log10_rate_constant_per_second": {"r²SCAN+rVV10": [10.7, 12.2, "at once"], "rev-vdW-DF2": [11.4, 12.7, "at once"], "optB88-vdW": [7.7, 9.8, 11.1], "HSE06-D3(BJ)": [9.6, 11.2, 12.3], "ωB97M-V": [9.4, 11.1, 12.2], "spread": [3.7, 2.9, null]}}}, "fastest_reaction_by_r²SCAN+rVV10_at_250_C": {"equation": "O–H* + Ru(EtCp)₂ → O–Ru(EtCp)* + EtCpH", "sort": "exchange of its EtCp with the face's O–H", "lengths_at_its_top_Å": {"O–H, parting": 1.26, "H–C, forming": 1.36, "Ru–O, forming": 2.14}, "barrier_eV": {"r²SCAN+rVV10": 2.54, "rev-vdW-DF2": 2.49, "optB88-vdW": 2.35, "HSE06-D3(BJ)": 2.76, "ωB97M-V": 2.87, "spread": "0.52 eV (20%)"}, "reaction_energy_with_the_by_product_in_the_gas_eV": {"r²SCAN+rVV10": 2.4, "rev-vdW-DF2": 2.37, "optB88-vdW": 1.98, "HSE06-D3(BJ)": 2.38, "ωB97M-V": 2.39, "spread": "0.42 eV (17%)"}, "desorption_barrier_of_the_by_product_eV": {"r²SCAN+rVV10": 1.42, "rev-vdW-DF2": 1.38, "optB88-vdW": 1.45, "HSE06-D3(BJ)": 1.23, "ωB97M-V": 1.25, "spread": "0.22 eV (15%)"}, "vibrations": "estimated", "log10_prefactor_per_second_at_250_C": 12.5}, "log10_rate_of_the_fastest_reaction_per_site_per_second": {"r²SCAN+rVV10": [-24.0, -19.0, -16.1], "rev-vdW-DF2": [-23.7, -19.0, -16.1], "optB88-vdW": [-18.9, -14.8, -12.5], "HSE06-D3(BJ)": [-24.3, -20.0, -17.0], "ωB97M-V": [-25.4, -20.9, -17.8], "spread": [6.5, 6.1, 5.3]}}}, "precursor_on_a_layer_with_one_molecule_missing": {"Ru(0001)": {"note": "These take the layer as given, though r²SCAN+rVV10 doesn't show it to stay at 150 or 250 or 350 °C.", "cell": "1.57 nm², with 180 atoms in the slab and its layer, 2×2 k-points and a cutoff of 540 eV", "doubts": ["Some of these results are doubtful; see the notes after them."], "not_searched": ["The clean face's reaction Ru(EtCp)₂ → Ru(EtCp)* + EtCp* wasn't searched here.", "The products of an attack at the O that anchors the inhibitor, with a ligand going to the face's Ru didn't keep their bonds as DFT relaxed them."], "whole_molecule": {"held_by": "no bond or hydrogen bond, going by distances", "shortest_distances_Å": {"its H to an inhibitor's H": 2.13}, "height_of_its_Ru_above_the_undisturbed_layer's_highest_heavy_atom_Å": 2.3, "bader_charge_of_the_bound_molecule_e": 0.01, "binding_energy_eV": {"r²SCAN+rVV10": -0.65, "rev-vdW-DF2": -0.51, "optB88-vdW": -0.81, "spread": "0.30 eV (46%)"}, "vibrations": "estimated", "desorption": {"log10_rate_constant_per_second": {"r²SCAN+rVV10": [11.8, "at once", "at once"], "rev-vdW-DF2": ["at once", "at once", "at once"], "optB88-vdW": [9.9, 11.6, 12.6]}}}, "fastest_reaction_by_r²SCAN+rVV10_at_250_C": {"equation": "Ru(EtCp)₂ → C₁₄H₁₇Ru* + H*, by C–H scission", "doubts": ["Its way in between the inhibitors wasn't followed all the way from the gas, and may have a higher point.", "Some of these results are doubtful; see the notes after them."], "sort": "scission of one of its C–H bonds", "lengths_at_its_top_Å": {"C–H, parting": 1.63}, "barrier_eV": {"r²SCAN+rVV10": 0.88, "rev-vdW-DF2": 1.07, "optB88-vdW": 1.18, "spread": "0.30 eV (34%)"}, "top_eV": {"r²SCAN+rVV10": 0.22, "rev-vdW-DF2": 0.56, "optB88-vdW": 0.37, "spread": "0.34 eV (155%)"}, "reaction_energy_eV": {"r²SCAN+rVV10": -0.61, "rev-vdW-DF2": -0.14, "optB88-vdW": -0.29, "spread": "0.47 eV (77%)"}, "vibrations": "estimated", "log10_prefactor_per_second_at_250_C": 12.6, "notes_on_the_results": {"doubts": ["By r²SCAN+rVV10 at 250 °C its H could return within a second, so its rate holds only if that H is carried off.", "Its saddle wasn't followed down to the reactants and the products.", "The search moved inhibitors by up to 2.4 Å across the face, and the energies include that. No barrier to those moves was calculated, so the layer may block more than this shows."]}}, "log10_rate_of_the_fastest_reaction_per_site_per_second": {"r²SCAN+rVV10": [-3.0, -2.8, -2.6], "rev-vdW-DF2": [-7.0, -6.0, -5.3], "optB88-vdW": [-4.7, -4.2, -3.8], "spread": [4.0, 3.2, 2.7]}, "notes_on_the_results": {"doubts": ["The search moved inhibitors by up to 2.1 Å across the face, and the energies include that. No barrier to those moves was calculated, so the layer may block more than this shows."]}}, "SiOCH": "The cell holds one molecule, so this is the clean surface."}, "comparison": {"about": "These are calculated steps on ideal slabs, and no forecast of whether or where a film grows, even where the methods agree. A rule that we built on such steps called 22 of 50 published cases of selective deposition rightly (44%), where always saying “no selectivity” gets 25. What follows comes from the same states as the rates above. The precursor's uptake is how often an empty site gains it for at least a second. Where the bound molecule stays that long, every collision is assumed to count, less any that a calculated saddle before that state turns back. Otherwise it's the collisions times the chance of its likeliest reaction that leaves its central atom there. It has a range where a product can fall back or carry that atom off, or where the whole molecule, if it ignored its neighbours, would fill most sites but leaves within a second, as the further step that uses that state up takes a second or no time. Where r²SCAN+rVV10 has a by-product leave within that second, its calculated exit is the further step, and gives no range. By our own criterion the inhibitor stays where a lone molecule takes the layer's form within 100 s at 100 Pa, and then can't return to the gas within a second. A form that loses an H to a metal, or an acidic one to a bare metallic nitride's N or a metal's adsorbed O (whose hop to the metal is assumed), stays instead unless it's over 0.2 eV uphill in free energy, with that H adsorbed or gone as H₂ at 0.1 Pa, and always where we lack the H's energy. The layer is then taken to be complete, unless heat removes one of its molecules, or takes one over the top of a scission on a metal (other than a β hydrogen's), within a second, which may only thin it, and the precursor then has no rate. Nor has it where a form that wouldn't last crosses such a top, or loses one of two fragments other than H, sooner than it returns to the gas. Otherwise, where no form stays the surface is taken to be clean, though a few molecules may still break there, and where only another form does, whose layer wasn't calculated, the precursor has no rate. A layer is full by our own cut-off on what a further molecule gains, and a missing molecule's site is as it was before the inhibitor came. Further bonds, cross-links and reactions of a molecule's leftover ligands are left out, and only a few sorts of loss were searched. A form that has given off a by-product is assumed not to return, though on a hydroxylated oxide it might, by taking a neighbouring OH's proton.", "the_inhibitor's_fate": {"Ru(0001)": {"note": "These leave out a possible way of decomposing, which wasn't searched.", "r²SCAN+rVV10": ["thins or decomposes", "thins or decomposes", "thins or decomposes"], "rev-vdW-DF2": ["thins or decomposes", "thins or decomposes", "thins or decomposes"], "optB88-vdW": ["thins or decomposes", "thins or decomposes", "thins or decomposes"]}, "SiOCH": {"note": "These leave out its decomposition, which has no calculated rate.", "r²SCAN+rVV10": ["reacts too slowly to stay", "reacts too slowly to stay", "stays"], "rev-vdW-DF2": ["reacts too slowly to stay", "reacts too slowly to stay", "reacts too slowly to stay"], "optB88-vdW": ["stays", "stays", "stays"], "HSE06-D3(BJ)": ["reacts too slowly to stay", "reacts too slowly to stay", "reacts too slowly to stay"], "ωB97M-V": ["reacts too slowly to stay", "reacts too slowly to stay", "stays"]}}, "log10_of_the_precursor's_uptake_on_Ru(0001)_over_that_on_SiOCH": {"without the inhibitor": {"r²SCAN+rVV10": ["18.8 to 22.8", 18.6, 15.6], "rev-vdW-DF2": ["19.1 to 22.0", 17.8, 15.0], "optB88-vdW": ["14.4 to 18.1", 14.7, 12.4], "spread": [4.7, 3.9, 3.2]}}, "at_250_C": {"the inhibitor": "By r²SCAN+rVV10, on Ru(0001) the inhibitor thins or decomposes, and on SiOCH it reacts too slowly to stay. On Ru(0001) heat breaks up a better-held molecule of the layer in very roughly 10^-5 s (C₅H₉O₂* → C₅H₉O* + O*, +0.4 eV), though its fragments may rejoin. What that leaves can differ from the calculated gap. On Ru(0001) H₂ removes a better-held molecule of the layer in about 10^-1 s (C₅H₉O₂* + H₂ → tBuCOOH + H*, +0.9 eV), which may only thin it, as it's crowded. What that leaves can differ from the calculated gap. On SiOCH the inhibitor would react in about 10^2.2 s, so a longer dose or a slightly lower barrier would leave some of it. By optB88-vdW, on SiOCH it stays.", "without the inhibitor": "By r²SCAN+rVV10, on Ru(0001) the precursor binds by 3.2 eV and stays, and is assumed to be taken up at every collision, which is an upper limit, as any barrier on its way in is left out. On Ru(0001) its bound state already has a bond far longer than in the gas, and so is partly reacted. On SiOCH the precursor is taken up by reacting (O–H* + Ru(EtCp)₂ → O–Ru(EtCp)* + EtCpH), at under 10^-10 s⁻¹. On SiOCH part of that reaction's way has no calculated top, so the rate may be too high. Its calculated uptake is at least tenfold faster on Ru(0001) by all 3 methods."}}, "run_times": {"about": "Measured hours of all the calculations that this pair draws on, most of which other records share. A card is a GPU.", "programs": ["dft", "dft", "PET-MAD-S 1.6.0", "dft-python", "simple-dftd3 1.7"], "r²SCAN+rVV10": {"core_hours": 2984.01, "card_hours": 0.3}, "rev-vdW-DF2": {"core_hours": 219.05}, "optB88-vdW": {"core_hours": 278.29}, "HSE06-D3(BJ)": {"core_hours": 18.81, "card_hours": 0.11}, "ωB97M-V": {"core_hours": 102.16, "card_hours": 0.24}, "searches, and other runs": {"core_hours": 771.67, "card_hours": 0.27}}}